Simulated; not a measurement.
{"formula": "Ta8W2Ru", "space_group": "C2/m", "property": "optical response and colour of a metal", "method": {"name": "r²SCAN", "program": "dft", "known_error": "In our tests on 21 metals, its reflectance near 633 nm missed the measured one by 4 percentage points in the median, but by 19 to 28 in copper, TiN and AuAl₂, and in an earlier test by 38 in VN."}, "notes": ["The spectrum is that of independent particles, without local fields or spin–orbit coupling. The free electrons' damping isn't calculated, but taken as 0.1 eV. The transitions between bands are smeared by 0.1 eV, and their lifetimes, which would smooth peaks and dips, are left out.", "A reflectance is a flat surface's at normal incidence, and the colour is that of its mirror reflection in daylight. They and ε are means over polarisations. The film is free-standing and has that mean ε, and the sunlight is AM1.5G. The sphere is far smaller than the wavelength, and a value for a range is a mean over photon energy.", "The lowest plasmon is taken as the first energy at which ε₁ rises through zero with an ε₂ under 2, or under 5 if that zero is sharp. The strongest peak of energy loss can lie far higher. Over 8 eV ε₁ often grazes zero, so the plasmon can be many eV wide, and another zero could have counted. Its energy hasn't been tested against measurement."], "structure": {"cell": {"a": 13.386, "b": 4.599, "c": 7.082, "beta": 120.36}, "sites": [["Ta", "4i", 0.0942, 0, 0.4512], ["Ta", "4i", 0.1804, 0, 0.9172], ["Ta", "4i", 0.3641, 0, 0.8147], ["Ta", "4i", 0.4503, 0, 0.2747], ["W", "4i", 0.2747, 0, 0.3649], ["Ru", "2a", 0, 0, 0]], "relaxed_in": "r²SCAN", "starting_structure": "a guess, made by putting other elements into another crystal's structure, and relaxing or resizing it with learned potentials"}, "values": {"unscreened_plasma_energy_of_free_electrons_eV": 5.11, "least_unscreened_plasma_energy_over_polarisations_eV": 4.81, "polarisation_of_plasmon_and_onset": "in the direction in which the crystal conducts best", "lowest_plasmon_eV": 23.38, "interband_onset_eV": null, "reflectance_percent": {"450 nm": 55, "550 nm": 59, "633 nm": 60, "650 nm": 60}, "permittivity_at_633_nm": {"ε1": -2.3, "ε2": 27}, "interband_ε2": {"0.5 eV": 79, "0.75 eV": 49, "1 eV": 41, "1.25 eV": 36, "1.5 eV": 30, "2 eV": 26, "3 eV": 18, "5 eV": 15}, "plasmonic_quality_−ε1/ε2_at_633_nm": 0.08, "colour_CIELAB": {"L*": 81, "a*": 0, "b*": 3, "C*": 3}, "sunlight_absorbed_by_an_opaque_piece_percent": 36, "daylight_through_a_10_nm_film_percent": 17, "width_of_hyperbolic_range_eV": 0.0, "absorption_of_a_small_sphere_in_water_um2_per_um3": {"400 to 700 nm": 12, "700 to 1350 nm": 4.2}, "mean_interband_ε2_from_800_to_2500_nm": 44}, "ground_state": {"method": "r²SCAN", "program": "dft", "energy_above_hull_meV_per_atom": 2, "magnetic_order": "none"}, "notes_on_the_results": {"notes": ["The free electrons' plasma energy is 5.11 eV (5.5 along b, 5.0 at 54° from a and 4.8 at 24° from c). The plasmon is given for light polarised in the direction in which the crystal conducts best. That polarisation's ε₁ first rises through zero at 1.98 eV, but with an ε₂ of 24 that is too damped to count as a plasmon. The lowest zero that is sharp, or has little loss, is the plasmon at 23.38 eV.", "Up to 8 eV, the mean ε₂ of the transitions between bands has a local peak of 17 at 5.5 eV. For light polarised in the direction in which the crystal conducts best, the ε₂ of the transitions between bands is already over 1 at 0.3 eV, the lowest energy that is looked at, so no onset is given. A clear window, in which it stays under 1 just above the plasmon, is looked for only where the plasmon lies under 5 eV.", "At 633 nm, depending on the polarisation, the reflectance runs from 57 to 62%, a contrast of 5 points.", "The absorption of a small sphere of it in water has no strong, clear peak between 0.5 and 5 eV, but rises to 32 μm² per μm³ by 5 eV. The sphere's plasmon needs ε₁ near −3.5 and a small ε₂.", "From 3.22 eV to 4.11 eV, ε₁ is negative for one polarisation and positive for another, and that is the widest of several such stretches. But to count as hyperbolic it has to be larger in size than ε₂ in both, and no such range is 0.05 eV wide. Within that stretch it comes nearest at 4.02 eV, where ε is −0.60 + 14i nearly perpendicular to the bc plane and 0.62 + 14i at 4° from c."]}, "run_times": {"this_property": ["r²SCAN single point with independent-particle optics (11 atoms, 320 k-points, 80-point k-mesh for the optics, 187 bands, k·p interpolation between the k-points): 52 s on 16 vCPUs (AMD EPYC)."]}}